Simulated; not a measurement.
{"formula": "C10H12N2O10Zn2", "space_group": "P2_1/c", "property": "electric field gradients and quadrupole couplings", "method": {"name": "r²SCAN+rVV10", "program": "dft", "known_error": "In our tests on 74 crystals, 83 quadrupole couplings of various elements lay typically 10% from the measured ones, and within 25% four times in five, though small ones can be far off."}, "notes": ["The gradients are for atoms at rest. Vzz is the tensor's principal value of largest size. A coupling is the size of eQVzz/h, for the isotope's tabulated quadrupole moment Q (Stone, IAEA, INDC(NDS)-0833, 2021). A site's number counts its element's sites in the structure's order.", "Our tests had no ²H, and no ¹⁴N in a molecule. Where water or a CH₃, NH₃ or NH₄ group turns, a measured coupling is an average, and can be far smaller.", "The remaining notes are on the crystal's structure and ground state.", "The gap in r²SCAN+rVV10 is typically 20 to 30% too narrow, by our tests."], "caution": "Some of these results are doubtful; see the notes after them.", "values": {"sites": {"N": {"Vzz_1e21_V_per_m2": -8.21, "asymmetry": 0.49, "Vzz_axis": "at 58° to its shortest bond (to C)", "isotope": "14N", "quadrupole_coupling_size_MHz": 4.06, "highest_NQR_line_MHz": 3.54}, "H1": {"Vzz_1e21_V_per_m2": 2.71, "asymmetry": 0.04, "isotope": "2H", "quadrupole_coupling_size_MHz": 0.188, "highest_NQR_line_MHz": 0.143}, "H2": {"Vzz_1e21_V_per_m2": 2.63, "asymmetry": 0.03, "isotope": "2H", "quadrupole_coupling_size_MHz": 0.182, "highest_NQR_line_MHz": 0.138}, "H3": {"Vzz_1e21_V_per_m2": 2.76, "asymmetry": 0.07, "isotope": "2H", "quadrupole_coupling_size_MHz": 0.191, "highest_NQR_line_MHz": 0.146}, "H4": {"Vzz_1e21_V_per_m2": 2.71, "asymmetry": 0.06, "isotope": "2H", "quadrupole_coupling_size_MHz": 0.188, "highest_NQR_line_MHz": 0.143}, "H5": {"Vzz_1e21_V_per_m2": 3.25, "asymmetry": 0.09, "isotope": "2H", "quadrupole_coupling_size_MHz": 0.224, "highest_NQR_line_MHz": 0.173}, "H6": {"Vzz_1e21_V_per_m2": 3.17, "asymmetry": 0.09, "isotope": "2H", "quadrupole_coupling_size_MHz": 0.219, "highest_NQR_line_MHz": 0.169}, "Zn": {"Vzz_1e21_V_per_m2": 1.48, "asymmetry": 0.38, "isotope": "67Zn", "quadrupole_coupling_size_MHz": 4.36, "highest_NQR_line_MHz": 1.27}, "C1": {"Vzz_1e21_V_per_m2": -1.34, "asymmetry": 0.54}, "C2": {"Vzz_1e21_V_per_m2": 3.08, "asymmetry": 0.76}, "C3": {"Vzz_1e21_V_per_m2": 3.85, "asymmetry": 0.36}, "C4": {"Vzz_1e21_V_per_m2": 3.85, "asymmetry": 0.39}, "C5": {"Vzz_1e21_V_per_m2": 3.49, "asymmetry": 0.84}, "O1": {"Vzz_1e21_V_per_m2": -10.5, "asymmetry": 0.95, "isotope": "17O", "quadrupole_coupling_size_MHz": 6.52, "highest_NQR_line_MHz": 1.74}, "O2": {"Vzz_1e21_V_per_m2": -12.0, "asymmetry": 0.71, "isotope": "17O", "quadrupole_coupling_size_MHz": 7.46, "highest_NQR_line_MHz": 2.07}, "O3": {"Vzz_1e21_V_per_m2": -10.8, "asymmetry": 0.92, "isotope": "17O", "quadrupole_coupling_size_MHz": 6.68, "highest_NQR_line_MHz": 1.79}, "O4": {"Vzz_1e21_V_per_m2": -12.8, "asymmetry": 0.65, "isotope": "17O", "quadrupole_coupling_size_MHz": 7.92, "highest_NQR_line_MHz": 2.22}, "O5": {"Vzz_1e21_V_per_m2": 10.5, "asymmetry": 0.97, "isotope": "17O", "quadrupole_coupling_size_MHz": 6.47, "highest_NQR_line_MHz": 1.72}}}, "structure": {"cell": {"a": 6.764, "b": 13.719, "c": 9.846, "beta": 131.08}, "sites": [["N", "4e", 0.1075, 0.0682, 0.4594], ["H", "4e", 0.0219, 0.5336, 0.6025], ["H", "4e", 0.2202, 0.0859, 0.8986], ["H", "4e", 0.2699, 0.6215, 0.2316], ["H", "4e", 0.4636, 0.4982, 0.1583], ["H", "4e", 0.3355, 0.7071, 0.4845], ["H", "4e", 0.4515, 0.2109, 0.7994], ["Zn", "4e", 0.284, 0.1852, 0.4129], ["C", "4e", 0.0659, 0.1014, 0.9034], ["C", "4e", 0.1489, 0.5668, 0.1281], ["C", "4e", 0.1381, 0.6616, 0.7633], ["C", "4e", 0.1992, 0.1552, 0.0788], ["C", "4e", 0.2565, 0.4988, 0.088], ["O", "4e", 0.078, 0.7463, 0.7774], ["O", "4e", 0.2001, 0.1159, 0.1946], ["O", "4e", 0.3101, 0.2357, 0.1032], ["O", "4e", 0.3575, 0.6225, 0.8819], ["O", "4e", 0.4819, 0.1921, 0.9084]], "relaxed_in": "r²SCAN+rVV10", "starting_structure": "a measured one from the Crystallography Open Database"}, "ground_state": {"method": "r²SCAN+rVV10", "program": "dft", "energy_above_hull_meV_per_atom": 145, "magnetic_order": "none"}, "notes_on_the_results": {"notes": ["By Löwdin's projections, N's p orbital along the axis of Vzz holds 1.60 electrons, and the two across it 1.15 each on average. These counts move charge from anions to cations, so they compare only between sites with like neighbours, and to about 0.03 electron. In our tests such counts followed large changes of a gradient, but not always those of about 10%.", "Where the asymmetry is near 1, Vzz's sign and axis say little.", "The remaining notes are on the crystal's structure and ground state.", "Its volume ends 6% smaller than in the measured structure from which it began."]}, "run_times": {"this_property": ["r²SCAN+rVV10 single point with electric field gradients (72 atoms, 60 k-points): 36 s on 16 vCPUs (AMD EPYC).", "r²SCAN+rVV10 single point (72 atoms, 60 k-points): 46 s on 16 vCPUs (AMD EPYC).", "Together these used 22 vCPU-minutes."]}}